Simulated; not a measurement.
{"material": "amorphous SiO₂/largely crystalline HfO₂ with an oxide layer of 75% W and 25% Yb", "family": "dipole layers between amorphous silica and largely crystalline hafnia", "design": {"dopant": "W", "codopant": "Yb", "share": 25}, "added_cations_1e14_per_cm2": {"W": 5.44, "Yb": 1.81}, "method": "Learned potentials made this structure. NEP89 quenched the two films, and PET-MAD relaxed them, and then, with every mass set to 25 u, melted the middle of the stack at 5000 K, held it at 3200 K for 4.5 ps, cooled it to 1400 K in 9 ps and then to 100 K, and relaxed it. r²SCAN in VASP at 420 eV (PAW, Γ point, dipole correction) then relaxed it for up to 12 steps, towards 0.12 eV/Å. Atoms tagged 0 stayed where the potentials put them, and those tagged 2 moved as one body. A threshold shift is the vacuum step of a blank, which is the same stack with a layer of HfO₂, less this stack's. The learned potential is poor for open 4f shells, so it melted Lu in place of Yb, and only the DFT relaxation tells the two apart. There Yb is trivalent, with its 4f electrons held in the core, so their levels are left out of the gap. Our DFT code has no PAW file of Eu, Gd or Yb with 4f in the core, so VASP calculated these cells. The undoped ones are our DFT code's.", "check_against_measurements": "This method missed its check: for six elements, differences between mean shifts were 0.32 V off, where 0.25 was allowed and predicting no change gives 0.44. That supports a large change's direction, and not its size. The other quantities are unchecked. No measured shift was compared for W. No measured shift was compared for Yb.", "limits": "There is no silicon channel, gate metal or fixed charge, and the layer was put at the interface by hand. The potentials have no explicit long-range electrostatics. PET-MAD's energies favour large dipoles more than r²SCAN's do, so it probably exaggerates differences between layers. The slab's free faces can set its gap. The melt's height is fixed by an assumed volume for each oxide, which the added thickness mostly repeats.", "note": "This is one small glass. Its step scatters from glass to glass by 0.6 to 1.2 V, depending on the layer, so only the mean of many is a prediction. A state's shares are of its weight inside VASP's PAW spheres, and another division would give other shares.", "zero_of_the_shifts": "The blank only adds HfO₂ to HfO₂, which should shift nothing, yet its vacuum step lies 0.26 ± 0.05 V from that of the stack with no layer, for an unknown cause. So the zero of these shifts is unsure by about that much, and those from the blank were mostly more negative than the measured ones. This layer's mean shift is negative from the blank and positive from the stack with no layer, so the calculation doesn't show which way it moves a threshold.", "threshold_shift_of_all_cells_V": {"mean": -0.183, "standard_error": 0.09, "cells": 126, "mean_from_the_stack_with_no_layer": 0.083}, "r2SCAN": {"vacuum_step_hafnia_less_silica_eV": -2.076, "slab_gap_eV": 3.521, "highest_filled_state_shares": {"O": 0.93, "Si": 0.01, "Hf": 0.0, "W": 0.0, "Yb": 0.06}, "lowest_empty_state_shares": {"O": 0.2, "Si": 0.0, "Hf": 0.08, "W": 0.72, "Yb": 0.0}, "threshold_shift_V": 0.483, "largest_force_left_eV_per_angstrom": 0.241, "dopants": {"W": {"effective_coordination_number": 4.44, "oxygen_bond_angstrom": 1.834, "share_of_its_oxygens_on_Si": 0.16, "share_of_its_oxygens_on_Hf": 0.4}, "Yb": {"effective_coordination_number": 5.0, "oxygen_bond_angstrom": 2.142, "share_of_its_oxygens_on_Si": 0.18, "share_of_its_oxygens_on_Hf": 0.45}}, "Si_O_Si_bridges": 45, "oxygens_on_one_Si": 6, "O_O_bonds": 0}, "structure_from_the_learned_potentials": {"cell_angstrom": [10.5, 10.5, 30.0], "elements": "O O O Si O O Si O O Si Si Si O O Si Si O Si O Si O Si Si Si O O Si O Si O O O Si Si O O Si O O Si O O Si O O O O O O O O O O Si O Si Si O O Si O O O O O O O O Si O O O O O O O Hf Hf Hf Hf Hf Hf O Hf O Hf O O O O Hf O Hf O O O Hf O O Hf O O O O O O Hf Hf O O O O Hf Hf O O O O O O O O O O Hf O O O O O Hf Hf Hf Hf O Hf O Hf O O O O O Hf O W O O O O O O Yb W W W O O O O O Yb W O O O W O O O O O O", "tags": "10010000100000111011110111110010001010000100001011110011000110000111010121122221211111121222112222112211111121212121211121222121221122221212122111111111111111111111111111111", "positions_angstrom": [[0.198, 3.156, 10.531], [1.394, 6.51, 7.262], [8.62, 4.161, 5.005], [9.252, 7.465, 10.475], [8.257, 10.079, 8.545], [5.277, 7.773, 5.477], [3.845, 8.242, 6.045], [9.301, 0.424, 6.443], [5.164, 8.33, 9.972], [4.896, 7.31, 8.755], [1.675, 0.043, 8.631], [8.517, 4.153, 8.133], [9.757, 8.275, 7.176], [2.667, 0.768, 7.594], [8.464, 10.194, 10.171], [5.868, 3.504, 11.188], [10.422, 1.697, 12.747], [6.628, 7.547, 6.331], [4.276, 5.959, 9.372], [3.269, 1.065, 10.759], [3.986, 1.867, 9.6], [4.793, 1.484, 13.139], [4.367, 3.67, 6.048], [6.472, 8.416, 10.951], [8.938, 1.152, 10.648], [6.709, 4.874, 11.49], [8.311, 4.91, 11.174], [3.211, 8.648, 13.871], [2.022, 5.938, 5.88], [6.277, 7.185, 7.898], [7.024, 9.954, 10.863], [3.202, 4.806, 5.913], [3.911, 0.792, 6.583], [8.727, 9.536, 7.094], [6.249, 2.84, 9.7], [3.847, 7.892, 7.649], [9.647, 2.317, 11.465], [3.892, 2.138, 5.625], [4.679, 3.568, 7.637], [0.535, 7.675, 7.983], [0.061, 2.708, 6.174], [4.36, 4.036, 11.165], [7.195, 4.681, 5.675], [7.486, 8.92, 6.263], [1.434, 8.998, 8.227], [0.747, 5.16, 5.163], [5.341, 0.679, 14.455], [3.81, 9.864, 5.802], [10.363, 7.07, 9.35], [7.64, 7.523, 10.181], [9.542, 9.071, 10.717], [2.308, 2.177, 11.463], [7.202, 4.192, 7.213], [10.064, 4.243, 5.824], [9.232, 6.199, 11.557], [3.647, 5.45, 10.784], [5.148, 2.332, 8.566], [7.341, 6.294, 5.614], [0.371, 0.977, 8.429], [1.526, 3.653, 11.291], [2.281, 10.473, 10.124], [2.702, 7.331, 5.29], [9.688, 4.899, 7.276], [8.979, 2.593, 8.25], [5.714, 4.137, 5.197], [1.37, 3.815, 12.905], [2.134, 4.881, 10.483], [8.4, 4.809, 9.564], [9.943, 1.676, 7.298], [6.199, 7.986, 12.445], [5.21, 1.019, 7.579], [4.227, 0.517, 11.942], [10.018, 0.835, 24.995], [1.602, 7.231, 15.521], [1.765, 0.186, 13.558], [1.269, 3.228, 22.979], [3.021, 4.646, 23.46], [1.269, 1.983, 24.567], [8.274, 7.228, 24.57], [3.143, 0.539, 19.509], [6.521, 4.647, 23.46], [8.324, 2.787, 20.882], [6.329, 0.339, 17.287], [8.124, 8.42, 20.895], [6.293, 7.163, 20.899], [4.755, 8.438, 20.91], [8.631, 6.678, 20.135], [8.28, 8.477, 22.988], [9.837, 4.306, 17.612], [1.27, 5.756, 23.18], [10.022, 9.892, 23.473], [1.272, 8.478, 22.987], [1.34, 2.95, 20.847], [0.849, 6.837, 19.771], [10.025, 8.524, 24.949], [3.02, 8.526, 24.943], [8.27, 1.981, 24.565], [3.018, 3.278, 24.935], [4.775, 1.764, 19.196], [6.726, 5.576, 19.725], [10.019, 3.277, 24.94], [4.769, 0.507, 23.176], [10.001, 9.306, 21.167], [3.244, 4.524, 17.469], [4.868, 4.763, 19.498], [3.244, 7.199, 20.548], [2.93, 5.506, 19.37], [9.989, 5.328, 19.368], [4.772, 5.76, 23.172], [3.494, 2.268, 13.754], [6.518, 3.277, 24.931], [3.008, 4.409, 21.277], [3.018, 9.894, 23.469], [6.399, 0.455, 19.444], [3.025, 6.083, 24.988], [4.716, 9.646, 19.343], [8.272, 0.504, 23.181], [6.544, 4.359, 21.406], [3.881, 5.713, 15.029], [6.484, 1.878, 21.003], [3.02, 0.838, 24.991], [8.287, 1.191, 19.393], [1.268, 0.505, 23.182], [4.767, 3.234, 22.977], [6.52, 9.895, 23.468], [6.527, 9.74, 21.333], [6.522, 6.084, 24.987], [3.012, 9.702, 21.329], [8.276, 3.228, 22.979], [8.273, 5.757, 23.176], [10.211, 0.592, 19.037], [4.802, 3.109, 20.838], [4.768, 1.983, 24.561], [4.773, 7.23, 24.566], [10.021, 6.082, 24.992], [10.022, 4.643, 23.465], [10.147, 1.763, 20.882], [1.272, 7.229, 24.571], [10.041, 4.343, 21.261], [6.523, 8.526, 24.94], [1.307, 4.31, 19.337], [4.771, 8.482, 22.984], [6.518, 0.837, 24.989], [1.395, 8.399, 20.833], [5.905, 2.432, 12.432], [5.057, 10.362, 16.135], [9.655, 9.296, 18.213], [7.388, 9.038, 19.075], [8.675, 3.516, 11.931], [7.929, 8.503, 16.105], [1.55, 9.575, 19.181], [3.697, 6.458, 11.985], [0.934, 8.23, 17.468], [2.576, 5.622, 16.208], [1.62, 1.975, 13.592], [1.484, 8.839, 14.378], [1.489, 1.645, 19.157], [6.972, 6.634, 17.976], [0.907, 9.662, 15.9], [5.106, 8.653, 15.845], [10.053, 1.619, 17.314], [4.67, 7.247, 13.586], [10.305, 3.15, 16.348], [3.58, 0.233, 17.03], [1.158, 4.572, 15.783], [2.611, 6.83, 17.751], [8.242, 7.956, 17.674], [1.186, 2.154, 15.292], [8.157, 4.158, 19.421], [3.108, 1.859, 21.091], [9.041, 3.208, 15.221], [9.72, 6.831, 17.595], [0.274, 8.317, 13.29]]}, "structure_after_r2SCAN": {"cell_angstrom": [10.5, 10.5, 30.0], "elements": "O O O Si O O Si O O Si Si Si O O Si Si O Si O Si O Si Si Si O O Si O Si O O O Si Si O O Si O O Si O O Si O O O O O O O O O O Si O Si Si O O Si O O O O O O O O Si O O O O O O O Hf Hf Hf Hf Hf Hf O Hf O Hf O O O O Hf O Hf O O O Hf O O Hf O O O O O O Hf Hf O O O O Hf Hf O O O O O O O O O O Hf O O O O O Hf Hf Hf Hf O Hf O Hf O O O O O Hf O W O O O O O O Yb W W W O O O O O Yb W O O O W O O O O O O", "tags": "10010000100000111011110111110010001010000100001011110011000110000111010121122221211111121222112222112211111121212121211121222121221122221212122111111111111111111111111111111", "positions_angstrom": [[0.092, 3.208, 10.461], [1.394, 6.51, 7.262], [8.62, 4.161, 5.005], [9.243, 7.502, 10.469], [8.257, 10.079, 8.545], [5.277, 7.773, 5.477], [3.845, 8.242, 6.045], [9.301, 0.424, 6.443], [5.139, 8.343, 9.966], [4.896, 7.31, 8.755], [1.675, 0.043, 8.631], [8.517, 4.153, 8.133], [9.757, 8.275, 7.176], [2.667, 0.768, 7.594], [8.445, 10.223, 10.166], [5.834, 3.576, 11.163], [10.355, 1.87, 12.767], [6.628, 7.547, 6.331], [4.317, 5.931, 9.317], [3.228, 1.126, 10.773], [3.986, 1.881, 9.607], [4.716, 1.692, 13.175], [4.367, 3.67, 6.048], [6.465, 8.451, 10.913], [8.908, 1.176, 10.656], [6.644, 4.974, 11.432], [8.251, 4.982, 11.145], [3.293, 8.812, 13.889], [2.022, 5.938, 5.88], [6.277, 7.185, 7.898], [6.992, 9.99, 10.836], [3.202, 4.806, 5.913], [3.911, 0.792, 6.583], [8.727, 9.536, 7.094], [6.237, 2.87, 9.702], [3.847, 7.892, 7.649], [9.568, 2.385, 11.44], [3.892, 2.138, 5.625], [4.679, 3.568, 7.637], [0.535, 7.675, 7.983], [0.061, 2.708, 6.174], [4.308, 4.073, 11.148], [7.195, 4.681, 5.675], [7.486, 8.92, 6.263], [1.434, 8.998, 8.227], [0.747, 5.16, 5.163], [5.216, 0.979, 14.561], [3.81, 9.864, 5.802], [10.364, 7.095, 9.362], [7.632, 7.559, 10.152], [9.515, 9.103, 10.738], [2.216, 2.25, 11.395], [7.202, 4.192, 7.213], [10.064, 4.243, 5.824], [9.203, 6.243, 11.553], [3.577, 5.44, 10.663], [5.148, 2.332, 8.566], [7.341, 6.294, 5.614], [0.371, 0.977, 8.429], [1.452, 3.713, 11.136], [2.28, 10.498, 10.132], [2.702, 7.331, 5.29], [9.688, 4.899, 7.276], [8.979, 2.593, 8.25], [5.714, 4.137, 5.197], [1.326, 4.009, 12.745], [2.103, 4.856, 10.247], [8.376, 4.853, 9.542], [9.943, 1.676, 7.298], [6.191, 7.991, 12.403], [5.21, 1.019, 7.579], [4.162, 0.666, 12.017], [10.025, 1.417, 25.019], [1.629, 7.588, 15.614], [1.82, 0.443, 13.539], [1.276, 3.81, 23.003], [3.028, 5.228, 23.484], [1.276, 2.565, 24.591], [8.282, 7.81, 24.594], [3.148, 1.166, 19.495], [6.528, 5.229, 23.484], [8.334, 3.419, 20.912], [6.308, 1.01, 17.395], [8.124, 9.005, 20.938], [6.301, 7.783, 20.912], [4.756, 9.051, 20.95], [8.648, 7.284, 20.166], [8.287, 9.059, 23.011], [9.931, 4.894, 17.617], [1.277, 6.338, 23.204], [10.028, 10.474, 23.497], [1.279, 9.06, 23.011], [1.33, 3.535, 20.892], [0.856, 7.445, 19.8], [10.032, 9.106, 24.973], [3.027, 9.108, 24.967], [8.277, 2.563, 24.589], [3.025, 3.86, 24.959], [4.806, 2.391, 19.269], [6.744, 6.189, 19.761], [10.026, 3.859, 24.964], [4.776, 1.09, 23.2], [10.008, 9.902, 21.192], [3.26, 5.014, 17.637], [4.887, 5.395, 19.593], [3.254, 7.816, 20.587], [2.936, 6.096, 19.462], [10.003, 5.936, 19.373], [4.779, 6.342, 23.196], [3.433, 2.572, 13.71], [6.525, 3.859, 24.955], [3.014, 5.006, 21.338], [3.025, 10.476, 23.493], [6.418, 1.085, 19.522], [3.032, 6.665, 25.012], [4.741, 10.283, 19.418], [8.279, 1.086, 23.205], [6.587, 4.963, 21.438], [3.99, 6.077, 15.139], [6.501, 2.497, 21.068], [3.027, 1.42, 25.015], [8.297, 1.815, 19.452], [1.275, 1.088, 23.206], [4.774, 3.816, 23.0], [6.527, 10.477, 23.492], [6.538, 10.336, 21.381], [6.529, 6.666, 25.011], [3.019, 10.299, 21.374], [8.283, 3.81, 23.003], [8.28, 6.339, 23.2], [10.195, 1.172, 19.099], [4.816, 3.712, 20.876], [4.776, 2.565, 24.585], [4.78, 7.812, 24.59], [10.028, 6.664, 25.016], [10.029, 5.225, 23.488], [10.137, 2.378, 20.944], [1.279, 7.811, 24.595], [10.023, 4.946, 21.3], [6.53, 9.108, 24.964], [1.302, 4.919, 19.426], [4.778, 9.064, 23.008], [6.525, 1.419, 25.013], [1.418, 9.005, 20.855], [5.881, 2.561, 12.452], [4.958, 10.943, 16.361], [9.7, 9.894, 18.223], [7.435, 9.674, 19.139], [8.578, 3.572, 11.892], [7.906, 9.156, 16.147], [1.585, 10.151, 19.212], [3.503, 6.496, 11.836], [0.976, 8.751, 17.526], [2.643, 6.065, 16.296], [1.553, 2.248, 13.563], [1.567, 9.16, 14.356], [1.453, 2.225, 19.224], [6.974, 7.265, 18.037], [0.974, 10.033, 15.862], [4.934, 9.226, 16.37], [10.026, 2.179, 17.376], [4.555, 7.268, 13.364], [10.333, 3.679, 16.362], [3.493, 0.966, 17.258], [1.308, 4.916, 15.79], [2.647, 7.333, 17.818], [8.251, 8.585, 17.715], [1.069, 2.5, 15.248], [8.182, 4.783, 19.435], [3.111, 2.486, 21.096], [9.047, 3.803, 15.249], [9.718, 7.419, 17.621], [0.365, 8.526, 13.306]]}, "run_times": ["melt and quench of 2 cells with the learned potential PET-MAD, 64 runs (173 atoms): 2,274 to 6,916 s each on 4 vCPUs (AMD EPYC, Intel Xeon).", "r²SCAN relaxation in VASP, 128 runs (173 atoms): 1,358 to 14,206 s each on 16 vCPUs (AMD EPYC, Intel Xeon).", "HSE06 single point in VASP, 4 runs (173 atoms): 2,264 to 3,886 s each on 16 vCPUs (AMD EPYC, Intel Xeon)."]}